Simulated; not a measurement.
{"formula": "Bi2SnSe4", "space_group": "Cmcm", "property": "electric field gradients and quadrupole couplings", "method": {"name": "r²SCAN+rVV10", "program": "dft", "known_error": "In our tests on 74 crystals, 83 quadrupole couplings of various elements lay typically 10% from the measured ones, and within 25% four times in five, though small ones can be far off."}, "notes": ["The gradients are for atoms at rest. Vzz is the tensor's principal value of largest size. A coupling is the size of eQVzz/h, for the isotope's tabulated quadrupole moment Q (Stone, IAEA, INDC(NDS)-0833, 2021, and for Bi arXiv:2503.19488). A site's number counts its element's sites in the structure's order. The gradients are calculated with harder PAW data than usual, which can change the gradients at elements other than Bi by about a tenth.", "Spin–orbit coupling is left out, which can move the gradients at and beside Bi and Sn. In our tests it moved some heavy elements' by next to nothing, and Bi's in Bi₂Se₃ by over half.", "The remaining notes are on the crystal's structure and ground state.", "The ground state's two gaps alone don't show whether spin–orbit coupling has inverted the bands.", "Without spin–orbit coupling, the gap in r²SCAN+rVV10 of a compound of Pb, Bi or Po can be far wider than the real one, as it is in PbTe and Bi₂Te₃.", "With spin–orbit coupling a gap in r²SCAN+rVV10 is usually too narrow, unless the bands are inverted, so it needn't be nearer the real one than the gap without."], "values": {"sites": {"Bi": {"Vzz_1e21_V_per_m2": -3.25, "asymmetry": 0.78, "Vzz_axis": "at 36° to its shortest bond (to Se)", "isotope": "209Bi", "quadrupole_coupling_size_MHz": 33.2, "highest_NQR_line_MHz": 5.25}, "Sn": {"Vzz_1e21_V_per_m2": 20.0, "asymmetry": 0.21}, "Se1": {"Vzz_1e21_V_per_m2": -21.7, "asymmetry": 0.12}, "Se2": {"Vzz_1e21_V_per_m2": 0.159, "asymmetry": 0.54}, "Se3": {"Vzz_1e21_V_per_m2": -6.25, "asymmetry": 0.16}}}, "structure": {"cell": {"a": 4.135, "b": 13.682, "c": 14.157}, "sites": [["Bi", "8f", 0, 0.3599, 0.0637], ["Sn", "4c", 0, 0.0939, 0.25], ["Se", "4a", 0, 0, 0], ["Se", "4c", 0, 0.457, 0.25], ["Se", "8f", 0, 0.2753, 0.6223]], "relaxed_in": "r²SCAN+rVV10", "starting_structure": "a calculated one from the Alexandria database"}, "ground_state": {"method": "r²SCAN+rVV10", "program": "dft", "energy_above_hull_meV_per_atom": 41, "magnetic_order": "none"}, "notes_on_the_results": {"notes": ["By Löwdin's projections, Bi's p orbital along the axis of Vzz holds 0.78 electrons, and the two across it 0.76 each on average. These counts move charge from anions to cations, so they compare only between sites with like neighbours, and to about 0.03 electron. In our tests an imbalance of under 0.2 electron followed the gradient poorly.", "The remaining notes are on the crystal's structure and ground state.", "Another structure of this formula, one built by analogy with a form of PbBi₂Se₄, in space group R-3m, lies 30 meV per atom below the crystal."]}, "run_times": {"this_property": ["r²SCAN+rVV10 single point with electric field gradients (14 atoms, 96 k-points, 800 eV cutoff): 2.2 min on 4 vCPUs (AMD EPYC).", "r²SCAN+rVV10 single point (14 atoms, 96 k-points): 49 s on 4 vCPUs (AMD EPYC).", "Together these used 12 vCPU-minutes."]}}